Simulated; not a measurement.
{"formula": "Li2AgRhF8", "space_group": "Cmmm", "property": "magnetic ordering temperature, exchange couplings and magnons", "method": {"name": "r²SCAN fit to collinear orders' energies, with a classical Monte Carlo", "program": "The DFT code and UppASD 6.0.2", "known_error": "Our tests had too few crystals with such spins to give its error."}, "notes": ["These values belong to the calculated collinear order, which may well not be the real one, and another order would have others.", "The couplings are from the energies of collinear orders, with the relaxed crystal held. 18 runs were made, in cells of up to 24 atoms. The k-meshes have 72 to 144 points. The order's distortion, which is averaged out of the structure, is left out of these runs too. It lowers the calculated order, so the model can understate that order's stability and its ordering temperature.", "The Curie–Weiss temperature is much rougher than an ordering temperature, and can have the wrong sign where couplings compete.", "A coupling's neighbours are the number of such pairs that an atom of its first site has, on average.", "With the same couplings, quantum spins S would have mean-field and Curie–Weiss temperatures (S + 1)/S times as large as these classical ones.", "The remaining notes are on the crystal's structure and ground state.", "r²SCAN can choose the wrong magnetic order, or give one to a crystal that really has none."], "caution": "Some of these results are doubtful; see the notes after them.", "structure": {"cell": {"a": 6.508, "b": 6.517, "c": 6.712}, "sites": [["Li", "4k", 0, 0, 0.2318], ["Ag", "2b", 0.5, 0, 0], ["Rh", "2c", 0.5, 0, 0.5], ["F", "4g", 0.1878, 0, 0], ["F", "4h", 0.2096, 0, 0.5], ["F", "8n", 0, 0.2999, 0.2886]], "relaxed_in": "r²SCAN", "starting_structure": "a calculated one from the Alexandria database"}, "values": {"neel_temperature_K": null, "mean_field_temperature_K": 76, "curie_weiss_temperature_K": -7.1, "model_keeps_the_order": null, "magnon_bandwidth_meV": null, "mean_spins_with_what_they_induce_μB": {"Ag": 1.0, "Rh": 1.0}, "chief_couplings": [{"pair": "Ag–Rh", "distance_Å": 3.36, "neighbours": 2, "spins": "parallel", "J_meV": 4.4}, {"pair": "Ag–Rh", "distance_Å": 5.7, "neighbours": 8, "spins": "half opposed", "J_meV": -0.32}, {"pair": "Ag–Rh", "distance_Å": 7.32, "neighbours": 4, "spins": "opposed", "J_meV": 0.05}, {"pair": "Rh–Rh", "distance_Å": 4.6, "neighbours": 4, "spins": "half opposed", "J_meV": -0.09}, {"pair": "Rh–Rh", "distance_Å": 6.71, "neighbours": 2, "spins": "parallel", "J_meV": -0.18}, {"pair": "Ag–Ag", "distance_Å": 6.51, "neighbours": 2, "spins": "opposed", "J_meV": -7.96}]}, "ground_state": {"method": "r²SCAN", "program": "dft", "energy_above_hull_meV_per_atom": 31, "magnetic_order": "antiferromagnetic"}, "notes_on_the_results": {"notes": ["They are fitted to E = −Σ J e·e over pairs of unit vectors, so a positive J favours parallel spins. There are 9 couplings, out to 7.3 Å, which take in those of longer bonds. Of the couplings, 3 are too small to tell from none, and taken as none. The fit has no separate term for 3 bonds within that reach, the shortest at 6.52 Å, so their couplings are either missing or taken in by others. The fit misses the energies by 0.06 meV per spin, where those energies span 18 meV per spin. Divalent silver is like divalent copper, for which KCuF₃ came out over four times too warm, and it has hardly been tested here.", "All of one atom's couplings add up to: Ag +24.5, Rh +8.22 meV. In such a sum each counts as positive where it favours this order. In the model, parallel spins lie 9.1 meV per spin above this order, with the structure held.", "Cooled in UppASD, the model ends in a spiral or canted state, 0.05 meV per spin below this order. That gain is 0.7% of the cooled state's energy. In that state the Ag–Rh pairs at 5.70 Å that are parallel in this order have a mean cosine of +0.17, and the Ag–Rh pairs at 5.70 Å that are opposed in this order have a mean cosine of −0.31. The gain is under twice what the fit misses its own energies by, so it doesn't show which state is really lower.", "In a classical Monte Carlo (UppASD) the cooled state orders at 28 K, against 76 K in mean field. Since that state isn't the collinear order that was calculated, only the mean-field figure, which is nearly the same for both, is given as a value. In one direction the order has next to no stiffness, so the Monte Carlo's figure depends much on the shape of the sample that was simulated, and isn't given as a value.", "The remaining notes are on the crystal's structure and ground state.", "In its magnetic order, a distortion shifts atoms by up to 0.01 Å, which is averaged out in the structure that is given.", "Without a U, the gap in r²SCAN of a compound with moments on an open d shell can be several times too narrow.", "The ground state leaves out spin–orbit coupling, which is strong on Rh, and can change or remove the moments, and with them the order and any gap."]}, "run_times": {"this_property": ["r²SCAN single point, 16 runs (24 atoms, spin-polarised): from 6 s (75 k-points) to 48 s (72 k-points) on 16 vCPUs, summing to 5.5 min.", "r²SCAN single point, 2 runs (12 atoms, 144 k-points, spin-polarised): 15 to 16 s each on 4 vCPUs (Intel Xeon).", "UppASD, classical Heisenberg Monte Carlo temperature scan with the model's ground state and spin waves (4 spins and 36 couplings per cell, supercells of some thousands of spins): 73 s on 16 vCPUs (AMD EPYC).", "Together these used 1.8 vCPU-hours."]}}